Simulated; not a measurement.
{"material": "amorphous Ti₃₀Mg₂₈Zr₂₃N₁₉", "nominal_atomic_percent": {"Mg": 28.0, "N": 19.0, "Ti": 30.0, "Zr": 23.0}, "how_its_cells_were_made": "The learned potential PET-MAD-S 1.6 cooled 6 melts of about 100 atoms (starting temperature 2900 to 3400 K) at 64 to 580 K/ps, with its pressure corrected to DFT's, to 45% of their starting temperature, and then to 300 K in a few ps. VASP, in r²SCAN at one k-point, without spin, then relaxed each glass's atoms and volume at 0 K. Springs keep nitrogen atoms from pairing while a cell is hot, so a real melt might lose that nitrogen as gas. So fast a quench leaves more disorder than a real glass has, and the composition may really crystallise or unmix.", "cells": 5, "density": {"method": "The volume that VASP's r²SCAN gave after the learned potential's quench.", "known_error": "Against 31 measured amorphous metals it was 3% high on average, and its root-mean-square error in a change was 9%.", "g_per_cm3": 4.21}, "resistivity": {"method": "Calculated by the Kubo–Greenwood formula, in r²SCAN without spin, by our plane-wave PAW DFT code, at 500 eV on a shifted 3×3×3 mesh. The formula's delta function is broadened to a half-width of 0.1 eV at 1/e of its height. The cells' conductivities are averaged over the axes and then over the cells. The structure is VASP's relaxed one, with no thermal motion, so the temperature enters only by the Fermi function. Spin–orbit coupling, localisation beyond the cell, and a real sample's impurities, voids and surfaces are left out.", "known_error": "It narrowly missed our bar on 93 measured amorphous metals with under 40% of Mn, Fe and Co. It was about 10% low on average, and the root-mean-square error of the logarithm was 26% (32% among films), against 53% for one constant. By a split made afterwards, the 71 that are based on transition metals give 21% against 28%, with 83% of clearly different pairs in the right order, where our bar is 85%. All ten that measure over 300 µΩ cm came out at 0.4 to 0.7 of that. Only one of the 93 held nitrogen, and none was a boride or phosphide of an early transition metal.", "numerical_tests": "In tests on other cells, a 4×4×4 mesh moved seven resistivities by −2 to +7%. In PBEsol, 200 atoms moved three glasses' by about 1%, and raised a better conductor's by 19%. Our own sum on VASP's matrix elements agreed within 3% in three cells, in r²SCAN and PBEsol.", "cautions": ["Some of these results are doubtful; see the notes after them."], "at_300_k_microohm_cm": 224.0, "its_standard_error_over_the_cells": 5.0, "by_cell_microohm_cm": {"1": 241.0, "2": 225.0, "3": 216.0, "4": 229.0, "6": 212.0}, "at_other_broadenings_microohm_cm": {"0.05 eV": 233.0, "0.2 eV": 216.0, "0.4 eV": 206.0}, "notes_on_the_results": {"cautions": ["In cells 3 and 4, Bragg reflections are stronger than in most of our glasses, and such partial order can lower the resistivity.", "In cells 1 and 6, the program found no broadening at which the conductivity is level at 300 K.", "The ten checked alloys that were calculated at over 200 µΩ cm came out at 0.5 to 1.4 of their measured values, and mostly too low."]}}, "thermal_conductivity": {"method": "The electrons' part is from the same Kubo–Greenwood sums, in r²SCAN without spin, by our plane-wave PAW DFT code. The vibrations' part is by the harmonic theory of Allen and Feldman, in r²SCAN without spin, by our plane-wave PAW DFT code. That relaxed the atoms of cells 1 and 2 again, and found the force constants by perturbation theory, at 500 eV and Γ with the levels smeared by 0.2 eV. They were interpolated to 4×4×4 wavevectors, and the theory's delta function was given a standard deviation of 0.69 to 0.76 meV. The structure is frozen at every temperature. Anharmonicity and the long free paths of sound waves are left out.", "known_error": "It failed our check on 17 totals from laboratories, with a root-mean-square error of the logarithm of 44%, against 42% for a guess from one resistivity for all. Without one paper's three Fe–Sn films, whose values are indirect, those are 27 and 39%. By a split made afterwards, the seven non-magnetic ones, all bulk glasses of Zr or Pd, give 9 and 15%, but are too few to judge by. The electrons' part has the resistivity's error. In five non-magnetic glasses the vibrations' part was 0.4 to 0.8 of what the measured total leaves after the Wiedemann–Franz law. Only room temperature was compared.", "total_at_300_k_w_per_m_k": 3.82, "electrons_part_at_300_k_w_per_m_k": 3.26, "their_lorenz_number_v2_per_k2": 2.44e-08, "vibrations_part_at_300_k_w_per_m_k": 0.56, "total_by_temperature_w_per_m_k": {"100 K": 1.49, "150 K": 2.12, "200 K": 2.7, "250 K": 3.27, "300 K": 3.82, "400 K": 4.93, "500 K": 6.05, "600 K": 7.2}}, "thermopower": {"method": "The same Kubo–Greenwood sums, in r²SCAN without spin, by our plane-wave PAW DFT code.", "known_error": "It isn't converged in the mesh or the broadening, and halving or doubling that flipped its sign in about a third of 270 alloys. In three papers' nine glasses, eight of them based on Ca or Ga, its sign was right, and its root-mean-square error was 4 µV/K, against 6 for guessing zero. It didn't follow their changes with composition.", "at_300_k_microvolt_per_k": 3.7, "its_standard_error_over_the_cells": 2.0, "at_other_broadenings_microvolt_per_k": {"0.05 eV": 3.7, "0.2 eV": 2.7}}, "density_of_states": {"method": "Our sums over the same levels, in r²SCAN without spin, by our plane-wave PAW DFT code, each broadened by exp(−x²/s²) with s = 0.15 eV, and counting both spins.", "known_error": "It wasn't checked against measurements. A measured Sommerfeld coefficient is larger than the bare one, by the electrons' coupling to vibrations and spins.", "at_the_fermi_level_per_ev_and_atom": 0.71, "bare_sommerfeld_coefficient_mj_per_k2_and_mole_of_atoms": 1.7, "by_depth_below_the_fermi_level_per_ev_and_atom": {"0.5 eV": 0.85, "1 eV": 0.85, "1.5 eV": 0.72, "2 eV": 0.43, "2.5 eV": 0.29, "3 eV": 0.22, "3.5 eV": 0.2, "4 eV": 0.3, "4.5 eV": 0.53, "5 eV": 0.62, "5.5 eV": 0.58, "6 eV": 0.41, "6.5 eV": 0.13, "7 eV": 0.0, "7.5 eV": 0.0, "8 eV": 0.0}}, "thermodynamics": {"method": "Our harmonic sums over the modes of cells 1 and 2, in r²SCAN without spin, by our plane-wave PAW DFT code, at constant volume and with no part for electrons or spins.", "known_error": "They weren't checked against measurements. They leave out anharmonicity, expansion, the glass transition and the configurational entropy.", "heat_capacity_j_per_g_k": {"100 K": 0.261, "150 K": 0.362, "200 K": 0.422, "250 K": 0.46, "300 K": 0.485, "400 K": 0.513, "500 K": 0.527, "600 K": 0.536}, "vibrational_entropy_at_300_k_j_per_k_and_mole_of_atoms": 26.7, "zero_point_energy_mev_per_atom": 46.1}, "notes_on_the_results": {"remarks": ["4 of the 6 melts showed Bragg peaks at first, and ended amorphous only when cooled again, faster.", "Cell 5 was ordered, wholly or in part, once it was relaxed, and is left out."]}, "run_times": ["r²SCAN ground state and Kubo–Greenwood sums in our DFT code, 6 runs (96 to 104 atoms): 193 to 272 s each on 16 vCPUs (AMD EPYC).", "r²SCAN relaxation, perturbation theory and Allen–Feldman sums in our DFT code, 2 runs (96 to 104 atoms): 548 to 841 s each on 16 vCPUs (AMD EPYC)."]}